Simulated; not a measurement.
{"property": "core-level binding energies and their shifts (XPS)", "surface": "bare Co(0001)", "species": "SiMe2(NMe2)2 (bis(dimethylamino)dimethylsilane), adsorbed whole. 2 of its N are each bonded to 1 Co of the surface.", "structure_from": "r²SCAN+rVV10 in our DFT code relaxed it, after a search with a learned potential. It's the lowest structure found in which the adsorbate stays whole, and its reactions, which may lead lower, weren't searched for. In that functional it lies at -1.42 eV from the clean slab and the free adsorbate.", "series": ["Core levels after adsorption of SiMe2(NMe2)2 on the close-packed faces of bare metals, changing the metal", "Core levels after adsorption of SiMe2(NMe2)2 on the metals, nitrides and oxides that meet in selective deposition, changing the surface"], "slab": "The slab was cut from the bulk crystal, with 4 atomic layers. The lowest 2 are held at the bulk's places. Here its cell has 64 Co, Si, 6 C, 18 H and 2 N in all, on 0.84 nm², which makes 1.19 of the added species per nm².", "definition": "A binding energy is the energy that takes one electron out of that atom's core shell, with the other electrons relaxed and the nuclei held, as in the main line of an X-ray photoelectron spectrum (XPS). It counts from the Fermi level. For a shift from a gas, the clean face's work function is added. A shift is this line less the other, so that a positive one is a higher binding energy. Its initial-state part is the change in the depth of the shell's Kohn–Sham level without a hole, and its final-state part is the rest, which is negative where the hole is better screened. Satellites, multiplets and vibrations are left out.", "method": "Plane-wave PAW DFT in VASP 6.6.1, in r²SCAN, RPBE and PBEsol, all on that one structure, with a cutoff of 450 eV, real-space projectors, Gaussian smearing of 0.15 eV, a shifted 3×3 mesh, and the Coulomb kernel cut off across the vacuum. The PAW files are Co, Si_GW, C, H and N_GW. Each energy is the difference of two self-consistent total energies, with and without the hole (ΔSCF). The hole is spherical and has no spin, and the rest of the core is frozen. The runs are spin-polarised, with a free moment. The electron goes to the Fermi level. Our own classical correction, for a charge and its mirror image with the calculated dipole, takes out the repulsion of the hole's periodic images. Charges are Bader's, from critic2, and count the hole's own. They're only a rough guide to a shift, since a hole makes its atom's basin swell, and the border between two atoms of one element moves easily. So a species' gain of Bader electrons overstates what the hole draws from the slab, most of all where its atom is bonded to the surface. A bond here is a distance within about 0.4 Å of the sum of two covalent radii.", "scale": "The calculation gives only differences, so each functional is made to match one measured line of each element, which no shift depends on: Si 2p3/2 at 107.1 eV in SiH4 gas (our estimate from the 107.3 eV that Ozaki et al., 2016 give for Si 2p, which we take for the doublet's centre); N 1s at 405.52 eV in NH3 gas (as given by Jana and Herbert, 2023); C 1s at 290.84 eV in CH4 gas (as given by Wang and Chong, 2025); Co 2p3/2 at 778.06 eV from the Fermi level in CoTe₂ (as given by Shelke et al., 2025).", "known_errors": "Our lab check was on faces of metals, clean and with atoms or small molecules. r²SCAN missed 19 measured shifts of the substrate's own top atoms by 0.07 eV on average, or 20% of their mean size (RPBE by 0.06 eV and PBEsol by 0.06 eV), and by 0.1 at most, and had the right sign in 15 of the 15 of 0.2 eV or more. It missed 34 binding energies by 0.20 eV on average, or 0.05% (RPBE by 0.26 eV and PBEsol by 0.27 eV), and by 0.7 at most. In a change of those from one species or surface to another it missed by 0.29 eV, or 23% of the changes' mean size. That met our own marks. It had no case like this one, with such a species on this sort of substrate, so these values' errors may be larger. The scale of Co is set in a metallic crystal, and carries over to other materials less well. On such scales r²SCAN's binding energies of gases were off from measurements by -0.1 to +0.1 eV for Sn, -1.2 to -0.3 eV for Ti, -1.1 to -0.3 eV for Cr, +0.3 to +0.4 eV for Fe and +0.2 to +0.9 eV for Co (at most 0.3%), and no other element was tested. A distance between such a line and another element's has that error too, and shifts between like compounds should be surer. On the molecules by which we chose the PAW files, r²SCAN's shifts differed on average from those of all-electron PySCF, whose whole core relaxes, by 0.18 eV for Si (7%; 6 molecules; 0.11 eV in the final-state part alone), 0.04 eV for N (1%; 8 molecules; 0.02 eV in the final-state part alone), 0.05 eV for C (1%; 10 molecules; 0.03 eV in the final-state part alone) and 0.04 eV for Co (5%; 2 molecules; 0.17 eV in the final-state part alone). In tests on Al, Cu or Ru, a line moved by 0.02 eV on average and 0.07 at most with the holes twice as far apart, at the same coverage (6 holes, in PBEsol); by 0.01 eV on average and 0.02 at most with a finer k-mesh (6 holes, in PBEsol); by 0.04 eV on average and 0.14 at most with a cutoff of 600 eV and exact projectors (6 holes, in r²SCAN). At the top of a tall species the holes' distance moved one by 0.11 eV. No thicker slab of a metal was tested. No shift of a surface species from a free molecule was checked against measurements, and such a one also has the error of the face's vacuum level. The lines are for this coverage, and include the field of the species in the other cells. In three PBEsol tests outside metals, a quarter of the coverage moved a line by 0.14 to 0.37 eV, or 14 to 27% of the species' change to the vacuum level. A line also depends on its structure: bonds 0.02 Å shorter moved one molecule's Hf 4f by 0.22 eV.", "substrate": {"about": "Its own lines are of a hole in a supercell of 36 atoms of the bulk crystal, at the slab's calculated lattice. The scales' crystals have lattices of their own, so even a pure metal's line can differ a little from the one that sets its scale.", "binding_energy_eV": {"Co 2p3/2": {"r²SCAN": 778.42, "RPBE": 778.29, "PBEsol": 778.35}}, "clean_face's_work_function_eV": {"r²SCAN": 5.01, "RPBE": 4.78, "PBEsol": 5.1}, "work_function_with_the_species_in_r²SCAN_eV": 2.92}, "lines": [{"line": "Si 2p3/2", "atom": "Si1", "which_is": "Si in SiMe2(NMe2)2, bonded to 2 N and 2 C", "atoms_like_it_with_itself": 1, "bond_lengths_ang": {"N": [1.79, 1.79], "C": [1.85, 1.88]}, "height_over_the_clean_face's_outermost_heavy_atom_ang": 3.3, "doubt": "With a hole in every cell the work function is under 2 eV, so the species probably draws too many electrons. In one such test, putting the holes twice as far apart cut those by 30%, and the line by 0.11 eV.", "binding_energy_eV": {"r²SCAN": 101.83, "RPBE": 101.79, "PBEsol": 101.69}, "shifts": [{"from": "free SiMe2(NMe2)2's Si bonded to 2 N and 2 C", "eV": {"r²SCAN": 0.9, "RPBE": 0.72, "PBEsol": 0.89}, "initial-state_part_in_r²SCAN_eV": 2.69, "final-state_part_in_r²SCAN_eV": -1.79}], "in_r²SCAN": {"bader_charge_without_and_with_the_hole_e": [2.9, 2.32], "species'_gain_of_bader_electrons_with_the_hole": 0.47, "correction_for_the_hole's_images_already_included_eV": -0.1}}, {"line": "N 1s", "atom": "N2", "which_is": "N in SiMe2(NMe2)2, bonded to 2 C and Si, and to Co of the surface", "atoms_like_it_with_itself": 2, "bond_lengths_ang": {"C": [1.48, 1.48], "Si": [1.79], "surface Co": [2.26]}, "height_over_the_clean_face's_outermost_heavy_atom_ang": 2.5, "doubt": "With a hole in every cell the work function is under 2 eV, so the species probably draws too many electrons. In one such test, putting the holes twice as far apart cut those by 30%, and the line by 0.11 eV.", "binding_energy_eV": {"r²SCAN": 399.55, "RPBE": 399.52, "PBEsol": 399.58}, "shifts": [{"from": "free SiMe2(NMe2)2's N bonded to 2 C and Si", "eV": {"r²SCAN": 0.92, "RPBE": 0.7, "PBEsol": 0.87}, "initial-state_part_in_r²SCAN_eV": 3.15, "final-state_part_in_r²SCAN_eV": -2.23}], "in_r²SCAN": {"bader_charge_without_and_with_the_hole_e": [-1.46, -1.31], "species'_gain_of_bader_electrons_with_the_hole": 0.44, "correction_for_the_hole's_images_already_included_eV": -0.03}}, {"line": "C 1s", "atom": "C3", "which_is": "C in SiMe2(NMe2)2, bonded to 3 H and N", "atoms_like_it_with_itself": 4, "bond_lengths_ang": {"H": [1.09, 1.1, 1.1], "N": [1.48]}, "height_over_the_clean_face's_outermost_heavy_atom_ang": 2.9, "doubt": "With a hole in every cell the work function is under 2 eV, so the species probably draws too many electrons. In one such test, putting the holes twice as far apart cut those by 30%, and the line by 0.11 eV.", "binding_energy_eV": {"r²SCAN": 285.83, "RPBE": 285.79, "PBEsol": 285.7}, "shifts": [{"from": "free SiMe2(NMe2)2's C bonded to 3 H and N", "eV": {"r²SCAN": -0.19, "RPBE": -0.39, "PBEsol": -0.21}, "initial-state_part_in_r²SCAN_eV": 2.11, "final-state_part_in_r²SCAN_eV": -2.3}], "in_r²SCAN": {"bader_charge_without_and_with_the_hole_e": [0.29, -0.81], "species'_gain_of_bader_electrons_with_the_hole": 0.45, "range_of_the_like_atoms'_initial-state_shifts_from_this_one_eV": [-0.01, 0.06], "correction_for_the_hole's_images_already_included_eV": -0.05}}, {"line": "C 1s", "atom": "C4", "which_is": "C in SiMe2(NMe2)2, bonded to 3 H and Si", "atoms_like_it_with_itself": 2, "bond_lengths_ang": {"H": [1.09, 1.09, 1.1], "Si": [1.85]}, "height_over_the_clean_face's_outermost_heavy_atom_ang": 3.3, "doubt": "With a hole in every cell the work function is under 2 eV, so the species probably draws too many electrons. In one such test, putting the holes twice as far apart cut those by 30%, and the line by 0.11 eV.", "binding_energy_eV": {"r²SCAN": 284.66, "RPBE": 284.67, "PBEsol": 284.6}, "shifts": [{"from": "free SiMe2(NMe2)2's C bonded to 3 H and Si", "eV": {"r²SCAN": 0.1, "RPBE": -0.1, "PBEsol": 0.07}, "initial-state_part_in_r²SCAN_eV": 2.08, "final-state_part_in_r²SCAN_eV": -1.98}], "in_r²SCAN": {"bader_charge_without_and_with_the_hole_e": [-0.82, -1.45], "species'_gain_of_bader_electrons_with_the_hole": 0.46, "range_of_the_like_atoms'_initial-state_shifts_from_this_one_eV": [0.0, 0.19], "correction_for_the_hole's_images_already_included_eV": -0.08}}, {"line": "Co 2p3/2", "atom": "Co5", "which_is": "surface Co bonded to 9 Co, and to N of the species", "atoms_like_it_with_itself": 2, "bond_lengths_ang": {"Co": "2.47 to 2.55", "species N": [2.26]}, "height_over_the_clean_face's_outermost_heavy_atom_ang": 0.2, "doubt": "The atom has a moment, so its measured line is split by the hole's spin, and this is only about the mean of those parts.", "binding_energy_eV": {"r²SCAN": 778.29, "RPBE": 778.12, "PBEsol": 778.19}, "shifts": [{"from": "the substrate's own line", "eV": {"r²SCAN": -0.13, "RPBE": -0.17, "PBEsol": -0.16}, "initial-state_part_in_r²SCAN_eV": -0.2, "final-state_part_in_r²SCAN_eV": 0.07}], "in_r²SCAN": {"bader_charge_without_and_with_the_hole_e": [0.12, 0.02], "moment_without_and_with_the_hole_muB": [1.86, 0.56], "correction_for_the_hole's_images_already_included_eV": 0.0}}], "agreement_of_the_functionals": {"shifts_whose_sign_they_agree_on": 4, "shifts_whose_sign_they_disagree_on": 0, "other_shifts_within_0.1_eV_of_zero_in_one_or_more": 1, "their_mean_span": "0.17 eV, or 37% of the shifts' mean size"}, "clean_face's_top_atoms'_binding_energies_in_r²SCAN_eV": ["Co bonded to 9 Co, 0.0 Å deep: 778.28", "Co bonded to 12 Co, 1.9 Å deep: 778.47"], "structure": {"about": "In Å, with z along the outward normal. The atoms with lines are numbered, and the rest of the species and the slab's nearest atoms follow.", "cell_ang": [[9.853, 0.0, 0.0], [-4.927, 8.533, 0.0], [0.0, 0.0, 22.0]], "atoms": ["Si1 0.00 0.00 0.00", "N2 -1.49 -0.62 -0.77", "C3 1.79 -2.03 -0.37", "C4 0.02 1.85 0.05", "Co5 1.26 -0.54 -3.02", "H -0.87 2.22 0.57", "H 0.89 2.19 0.62", "H 0.06 2.35 -0.93", "C -0.01 -0.58 1.78", "H 0.88 -0.20 2.31", "H -0.02 -1.66 1.90", "H -0.88 -0.18 2.30", "C 2.64 0.19 -0.36", "N 1.48 -0.64 -0.78", "H 3.55 -0.24 -0.81", "H 2.54 1.21 -0.73", "H 2.76 0.19 0.73", "H 2.69 -2.36 -0.90", "H 0.98 -2.71 -0.63", "H 1.99 -2.09 0.71", "C -2.64 0.24 -0.38", "C -1.83 -1.99 -0.34", "H -2.76 0.27 0.72", "H -3.55 -0.17 -0.81", "H -2.51 1.26 -0.76", "H -2.06 -2.03 0.74", "H -1.04 -2.69 -0.57", "H -2.73 -2.32 -0.88", "Co -1.27 -0.54 -3.02", "Co 2.48 -2.69 -3.29", "Co -2.49 -2.69 -3.29", "Co 0.00 1.61 -3.27", "Co 3.71 -0.54 -3.31", "Co 2.46 1.61 -3.29", "Co -0.01 -2.68 -3.30", "Co -0.01 0.14 -5.09", "Co 6.13 -0.54 -3.31", "Co 2.42 0.16 -5.17", "Co 1.23 -1.93 -5.16", "Co 2.46 -6.92 -3.30", "Co 1.23 3.73 -3.28", "Co 3.69 -4.81 -3.28", "Co 4.92 -2.68 -3.27", "Co 0.00 -6.93 -3.29", "Co 1.22 -4.81 -3.28", "Co -1.23 -4.80 -3.28", "Co 3.69 -1.96 -5.21", "Co -1.25 -1.94 -5.16", "Co 1.22 2.30 -5.21"]}, "run_times": ["the ground state of a slab in VASP, in PBEsol and then RPBE and then r²SCAN (91 atoms): 8,740 s on 16 vCPUs (AMD EPYC).", "a core hole of a slab in VASP, in PBEsol and then RPBE and then r²SCAN, 5 runs (91 atoms): 5,526 to 10,249 s each on 16 vCPUs (AMD EPYC, Intel Xeon)."]}